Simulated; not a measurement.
{"formula": "La3NpO6Cl3", "space_group": "P6_3/m", "property": "magnetic ground state among collinear orders", "method": {"name": "r²SCAN+U (U = 1 eV on Np)", "program": "dft", "known_error": "Our tests don't give its error for the magnetic order of a compound of Np or Pu, and it can choose the wrong order, or give one to a crystal that really has none."}, "notes": ["The moments are spins alone, and a site's is that within a sphere whose radius is about 0.4 of its atom's shortest bond.", "The values with spin–orbit coupling rest on a further run, with no atom moved and the spins started along c. All the others leave it out. A small change in an actinide's spin doesn't show that the coupling matters little.", "The moments on neptunium are the spins alone, without the orbital moment, which opposes the spin and is usually as large or larger. The real moments on neptunium, and their order, may be quite different, or they may vanish."], "caution": "Some of these results are doubtful; see the notes after them.", "values": {"magnetic_order": "antiferromagnetic", "kind_of_order_is_decided_in_this_method": false, "net_moment_μB_per_formula_unit": 0.0, "site_moments_μB": {"Np": [1.04, -1.04], "O": [0.05, -0.05]}, "with_spin_orbit": {"sizes_of_spin_moments_μB": {"Np": 0.99}}, "without_it_on_the_same_k_points": {"sizes_of_spin_moments_μB": {"Np": 1.04}}, "list_of_orders": [{"order": "spins opposed in none of the Np–Np pairs at 5.60 Å and 2/3 at 6.18 Å", "energy_meV_per_magnetic_atom": -0.1}, {"order": "the ground state's order (spins opposed in none of the Np–Np pairs at 5.60 Å and all at 6.18 Å)", "energy_meV_per_magnetic_atom": -0.1}, {"order": "spins opposed in none of the Np–Np pairs at 5.60 Å and 1/3 at 6.18 Å", "energy_meV_per_magnetic_atom": -0.1}, {"order": "parallel spins", "energy_meV_per_magnetic_atom": 0}, {"order": "spins opposed in all of the Np–Np pairs at 5.60 Å and half at 6.18 Å", "energy_meV_per_magnetic_atom": 0.4}]}, "structure": {"cell": {"a": 9.547, "c": 5.605}, "sites": [["La", "6h", 0.4036, 0.0899, 0.25], ["Np", "2c", "1/3", "2/3", 0.25], ["O", "12i", 0.1546, 0.5196, 0.0087], ["Cl", "6h", 0.0544, 0.8089, 0.25]], "relaxed_in": "r²SCAN+U (U = 1 eV on Np)", "starting_structure": "a guess, made by putting other elements into another crystal's structure, and relaxing or resizing it with learned potentials"}, "ground_state": {"method": "r²SCAN+U", "program": "dft", "energy_above_hull_meV_per_atom": 0}, "notes_on_the_results": {"notes": ["By their coarse meshes of k-points, the list's energies can be several meV off.", "The lowest orders that were compared lie within 1 meV per magnetic atom of each other, so in this method the crystal would order only below about 10 K, if at all, unless other pairs of spins couple more strongly.", "The magnetic order is undecided, since the lowest states are too close to rank with confidence. One of them has a net moment of 1.0 μB per formula unit, and the values are for another. Spins are parallel out to 5.60 Å, and opposed in all of the Np–Np pairs at 6.18 Å. The spins form alternating (001) layers, 2.8 Å apart.", "This is the lowest state found from six collinear starts. The list's distances and energies, per Np, are from rougher runs with fewer k-points, on the structure relaxed from parallel spins. With the full k-points, and relaxed only where that promised a gain, this state lies 0.1 meV per Np below parallel spins. Relaxing this order promised next to no gain, so its structure is the one to which the parallel start relaxed. In the rougher runs, an opposed order at +0.4 meV per Np has a gap in r²SCAN+U that is 0.21 eV wider than parallel spins'. The list leaves out the state without moments, which lies at +826.", "The electrons with a U may settle in several states, and this is the lowest that a search found in this cell."]}}